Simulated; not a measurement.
{"formula": "MoPd6Ag", "space_group": "P4/mmm", "property": "orbital make-up of the electronic states", "method": {"name": "r²SCAN, with Löwdin's projections of the states", "program": "our DFT code", "known_error": "In our tests on 61 crystals, our DFT code and VASP agreed within 0.05 eV on a centre and 1 point on a share nine times in ten, but another choice of orbitals often changes a share by 10 to 60% of itself, and typically moves a centre by 0.1 eV, or by 0.3 for an early metal's d and 0.7 for a metal's p."}, "notes": ["Our DFT code projects the states on free atoms' orbitals, made orthogonal by Löwdin's method, and our own script averages over energy, so counts and shares are approximate.", "A shell's centre is the mean energy of the middle 80% of its filled states, over all its element's atoms, and its marks are the means around their 10% and 90% points. Its count includes its share of the bonds, so a formally empty shell has one too.", "Energies are from the Fermi level, and states are counted down to −12 eV, or −17 for Mo 4d. A shell may have gaps between its marks, so its centre is a mean and needn't be a level. Weight in a distant band can pull a mark far out, and the centre too.", "Densities of states are of both spins, and are converged to about 5%, except beside narrow peaks and in dips. Those at the Fermi level are averaged over about 0.1 eV, so beside a steep edge they take in its tail.", "The rest of the states lies in shells that aren't named, such as most elements' outer s, or in no orbital, as between the atoms. Most metals' empty p shells aren't projected on, so their neighbours' counts and shares take in part of that weight."], "values": {"filled_shells": {"Mo 4d": {"electrons_per_atom": 5.0, "centre_eV": -3.2, "lower_mark_eV": -5.4, "upper_mark_eV": -0.5}, "Pd 4d": {"electrons_per_atom": 9.3, "centre_eV": -2.89, "lower_mark_eV": -5.1, "upper_mark_eV": -0.8}, "Ag 4d": {"electrons_per_atom": 9.8, "centre_eV": -4.21, "lower_mark_eV": -5.3, "upper_mark_eV": -2.0}}, "states_at_the_fermi_level_per_eV_per_atom": 0.55, "mean_states_per_eV_per_atom_in_ranges_from_the_fermi_level": {"−1.5 to 0 eV": 1.2, "−0.3 to 0 eV": 0.78, "0 to 0.3 eV": 0.51, "0 to 1.5 eV": 0.7}, "shares_at_the_fermi_level_percent": {"Pd 4d": 55, "Mo 4d": 30, "Ag 4d": 3, "the rest": 12}, "states_at_the_fermi_level_per_eV_per_atom_of_its_element": {"Mo 4d": 1.33, "Pd 4d": 0.41, "Ag 4d": 0.14}}, "structure": {"cell": {"a": 3.932, "c": 7.836}, "sites": [["Mo", "1a", 0, 0, 0], ["Pd", "1c", 0.5, 0.5, 0], ["Pd", "1d", 0.5, 0.5, 0.5], ["Pd", "4i", 0, 0.5, 0.2379], ["Ag", "1b", 0, 0, 0.5]], "relaxed_in": "r²SCAN", "starting_structure": "a calculated one from the Alexandria database"}, "ground_state": {"method": "r²SCAN", "program": "our DFT code", "energy_above_hull_meV_per_atom": 8, "magnetic_order": "none"}, "notes_on_the_results": {"notes": ["Within 1.5 eV of the Fermi level the density of states, per eV and atom and averaged over about 0.1 eV, is highest (1.71) at −1.45 eV. Within 1.5 eV of the Fermi level it is lowest (0.35) at the upper end of that range."]}, "run_times": {"this_property": ["Our DFT code, r²SCAN single point with density of states (8 atoms, 405 k-points, 2,601-point k-mesh for the density of states): 14 s on 16 vCPUs (AMD EPYC)."]}}